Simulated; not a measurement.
{"fragment": "Ti(N(CH3)2)", "formula": "TiC2H6N", "face": "TiN(100)", "about": "Part of a network of reactions for the thermal atomic layer deposition of TiN on itself. The slab was cut from the crystal at rev-vdW-DF2's lattice (a = 4.230 Å), and is 6.4 Å thick, with its lowest 50% of atoms held and N and Ti outermost. In rev-vdW-DF2 it had the lowest surface energy of 6 endings with the film's own formula, of 6 low-index faces that aren't polar, each in its smallest cell. In rev-vdW-DF2's tests of this slab with Cl, CO and an adatom, a finer k-mesh than the energies' moved an energy of adsorption by up to 0.03 eV (1.4%), a wider cell (where the site was the same) by 0.010 eV (0.5%), and more held layers by 0.12 eV (6.2%), where the percentages are of those energies' mean size. Its low work function can bring the program's warning of density in the vacuum, but 7.5 Å more vacuum moved the energies of NH₃, NH₂ and Br by under 0.001 eV (0.1% of their binding). Vibrations are taken on a rigid slab, so by the reduced mass the stretch of a bond to one of its N, other than H's, can be a quarter or more too low.", "method": "Plane-wave PAW DFT. rev-vdW-DF2 made the structures and vibrations, from starts that learned potentials proposed, and r²SCAN+rVV10, optB88-vdW and RPBE are single points on those structures. optB88-vdW is close kin to rev-vdW-DF2, so their agreement shows little, and RPBE has no dispersion, so it binds large fragments too weakly. A star marks what is adsorbed. Each fragment is alone in its cell on a clean face, where a film that grows is crowded and rough. Energies are electronic, with no zero-point energy unless they say so. The slab is Ti48N48, with its lowest 48 atoms held, in a cell of 1.07 nm² by 25 Å, with a dipole correction. Its k-mesh is 2×2 shifted for structures and 3×3 for energies, which are extrapolated from a Gaussian smearing of 0.2 eV. Each energy had a search for lower electronic states. rev-vdW-DF2's also tested for a magnet, and the other methods have spin only where it found one. Free molecules and solids were relaxed in rev-vdW-DF2 too, in cells and meshes of their own, and each method has one cutoff for them and the slab. Atoms count as bonded within 1.22 times the sum of their covalent radii plus 0.1 Å, and hollows of different stacking aren't told apart. Wavenumbers are with the slab held still, so by the reduced mass the stretch of a bond to one of its atoms is too low, by up to about half where that atom is much the lighter.", "search": "The learned potential PET-MAD relaxed 112 starts, which were made by docking it at random sites. It then tried 64 changes to the lowest. Another learned potential relaxed 144 more starts. DFT relaxed 5 of the proposed structures.", "known_errors": ["Against 9 binding energies of H, O and small molecules on Ru, Rh and Ir, derived from measurements, the mean absolute error was 0.33 eV (29% of the mean size) in rev-vdW-DF2, 0.49 (43%) in r²SCAN+rVV10, 0.33 (29%) in optB88-vdW and 0.29 (25%) in RPBE. In rev-vdW-DF2, all of them were too strong. RPBE's error is mostly that of NH₃ and two alkanes, which it binds too weakly or not at all. In rev-vdW-DF2, 7 differences between them of over 0.2 eV (0.61 on average) were 25% off, and 100% had the right sign. So rev-vdW-DF2 missed our pass mark (0.2 eV and 25%, with differences under 50% off and 85% right in sign). Trends between faces are barely tested. No measured case had a halogen, a precursor or a large ligand, or was on Mo or a compound.", "In all 26 whole reactions that were checked against tabulated enthalpies (of metal halides, carbonyls and RuO₄), all four methods put the way from the gaseous precursor to the film too far uphill, by a mean 1.6 to 1.9 eV a molecule (47% to 57% of the mean size). Their spread doesn't show this error, and how it's shared among the steps is unknown.", "A random 75 early fragments were searched again, about three times as hard and from another seed. In rev-vdW-DF2 that found a state over 0.1 eV lower (3% of a mean formation energy) in 6 of them, by at most 0.8 eV. The larger ones among them had had about 50 to 65 starts on PET-MAD, where later ones have 112."], "formation_energy_eV": {"reaction": "Ti(solid) + 2 CH4(g) + NH3(g) → Ti(N(CH3)2)* + 2.5 H2(g)", "rev-vdW-DF2": 2.2, "r²SCAN+rVV10": 2.21, "optB88-vdW": 2.0, "RPBE": 3.54, "range": "1.54 eV, 62% of their mean size (0.21 eV without RPBE)", "signs": "agree"}, "in_rev-vdW-DF2": {"bonded": "Ti to 1 N and 4 Ti; N to 1 Ti", "bonds_to_the_slab_Å": {"Ti1–N(s)": [1.88], "Ti1–Ti(s)": [2.81, 2.82, 3.06, 3.1], "N6–Ti(s)": [2.31]}, "own_bonds_Å": {"Ti1–N6": 2.03, "C2–N6": 1.47, "N6–C7": 1.46}, "bader_charge_e": 0.22, "bader_charges_e": {"Ti1": 0.85, "C2": 0.29, "N6": -1.17, "C7": 0.32}, "work_function_eV": {"clean": 3.17, "with_it": 2.99}, "d_band_centre_of_the_bonded_atoms_when_clean_eV": 0.79, "moment_of_the_cell_μB": 1.04, "largest_move_of_a_slab_atom_Å": 0.15, "wavenumbers_cm-1": "75 84 92 127 170 217 239 258 277 326 381 500 887 1026 1054 1102 1111 1203 1368 1390 1405 1421 1440 1453 2813 2822 2889 2892 2947 3010", "poses_and_their_eV_above_it_on_the_structures_mesh": [["Ti to 1 N and 4 Ti; N to 1 Ti", 0.0], ["Ti to 1 N and 4 Ti", 0.28], ["Ti to 2 N and 2 Ti", 0.31]], "structure_Å": "Ti1 0.00 0.00 1.87; C2 2.27 1.41 2.90; H3 1.54 2.17 2.57; H4 2.24 1.34 4.01; H5 3.28 1.78 2.62; N6 1.99 0.12 2.27; C7 2.84 -0.92 2.87; H8 2.74 -0.92 3.97; H9 3.91 -0.73 2.64; H10 2.56 -1.90 2.48; Ti(s) -0.53 1.95 -0.09; Ti(s) 2.08 0.19 -0.03; Ti(s) -2.24 -0.68 -0.10; Ti(s) 0.33 -2.38 -0.10; N(s) -0.09 -0.21 0.01"}, "run_times": ["a search for a fragment's poses with the learned potential PET-MAD (106 atoms): 474 s on 16 vCPUs (AMD EPYC).", "relaxations with a learned potential, and not DFT (106 atoms): 17 s on one shared H100.", "rev-vdW-DF2 relaxation of a slab, 6 runs (96 to 106 atoms): 72 to 729 s each on 16 vCPUs (AMD EPYC, Intel Xeon).", "rev-vdW-DF2 single point on a slab, with a search for lower electronic states, 2 runs (96 atoms): 53 to 339 s each on 16 vCPUs (AMD EPYC, Intel Xeon).", "r²SCAN+rVV10 single point on a slab, with a search for lower electronic states (96 atoms): 141 s on 16 vCPUs (AMD EPYC).", "optB88-vdW single point on a slab, with a search for lower electronic states (96 atoms): 53 s on 16 vCPUs (AMD EPYC).", "RPBE single point on a slab, with a search for lower electronic states (96 atoms): 125 s on 16 vCPUs (Intel Xeon).", "rev-vdW-DF2 single point on a slab, with a search for lower electronic states (106 atoms): 388 s on 32 vCPUs (Intel Xeon).", "rev-vdW-DF2 force constants of an adsorbate by finite differences in the DFT code, 2 runs (106 atoms): 928 to 1,126 s each on 16 vCPUs (AMD EPYC, Intel Xeon).", "r²SCAN+rVV10 single point on a slab, with a search for lower electronic states (106 atoms): 1,042 s on 32 vCPUs (Intel Xeon).", "optB88-vdW single point on a slab, with a search for lower electronic states (106 atoms): 394 s on 32 vCPUs (Intel Xeon).", "RPBE single point on a slab, with a search for lower electronic states (106 atoms): 231 s on 32 vCPUs (Intel Xeon)."]}